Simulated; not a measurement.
{"formula": "Li5CrBr8", "space_group": "Cmmm", "property": "magnetic ordering temperature, exchange couplings and magnons", "method": {"name": "r²SCAN+U (U = 1 eV on Cr) fit to collinear orders' energies, with a classical Monte Carlo", "program": "The DFT code and UppASD 6.0.2", "known_error": "On oxides and fluorides with a U it was mostly too low, and came within a quarter of the measured ordering temperature for 7 of 9 in our first test but only 1 of 11 in a second, where it gave 0.1 to 2 times the measured one, and it was far too high for a ferromagnetic iodide."}, "notes": ["These values belong to the calculated collinear order, which may well not be the real one, and another order would have others.", "The couplings are from the energies of collinear orders, with the relaxed crystal held. 10 runs were made, in cells of up to 28 atoms. The k-meshes have 16 to 27 points.", "The Curie–Weiss temperature is much rougher than an ordering temperature, and can have the wrong sign where couplings compete.", "With the same couplings, quantum spins S would have mean-field and Curie–Weiss temperatures (S + 1)/S times as large as these classical ones.", "With a U the couplings and magnons may still be too strong. Classical spins order too low, which can hide that in the temperature.", "The remaining notes are on the crystal's structure and ground state.", "In our tests on five chlorides and bromides, the gap in r²SCAN with a U was up to 1.5 eV too narrow.", "r²SCAN+U can choose the wrong magnetic order, or give one to a crystal that really has none."], "caution": "Some of these results are doubtful; see the notes after them.", "values": {"curie_temperature_K": null}, "structure": {"cell": {"a": 7.745, "b": 10.825, "c": 7.715}, "sites": [["Li", "2a", 0, 0, 0], ["Li", "8m", 0.25, 0.25, 0.2337], ["Cr", "2d", 0, 0, 0.5], ["Br", "4i", 0, 0.2522, 0], ["Br", "4j", 0, 0.234, 0.5], ["Br", "8o", 0.2316, 0, 0.2682]], "relaxed_in": "r²SCAN+U (U = 1 eV on Cr)", "starting_structure": "a calculated one, made by putting other elements into a structure from the Materials Project or the Crystallography Open Database and relaxing it with the learned potential PET-OMat"}, "ground_state": {"method": "r²SCAN+U", "program": "dft", "energy_above_hull_meV_per_atom": 4, "magnetic_order": "ferromagnetic", "kind_of_order_is_decided_in_this_method": false}, "notes_on_the_results": {"notes": ["The fit is too poor for any of the figures below to be given as a value. Such a misfit comes from couplings of more than two spins, from orbitals that are filled differently in different orders, or from longer couplings than could be fitted.", "They are fitted to E = −Σ J e·e over pairs of unit vectors, so a positive J favours parallel spins. There are 3 couplings, out to 7.7 Å, which take in those of longer bonds. Of the couplings, 1 is too small to tell from none, and taken as none. The fit misses the energies by 0.08 meV per spin, where those energies span 0.96 meV per spin. The spins are Cr 3.0 μB, by the orders' net moments.", "The chief couplings in meV, each with the first atom's number of such neighbours: Cr–Cr +0.21 (4 at 6.66 Å), −0.09 (2 at 7.74 Å).", "All of one atom's couplings add up to: Cr +0.67 meV.", "In the model this order is stable against every small turn, so no spiral, canting or other order lies lower.", "In a classical Monte Carlo (UppASD) it orders at 0.81 K, against 2.6 K in mean field. In one direction its order has next to no stiffness, since its layers or chains are hardly coupled or since couplings cancel, and a lone layer or chain of such spins never quite orders. So the Monte Carlo's figure is only an estimate: the temperature at which the order spreads across the finite sample that was simulated, or across one of its layers. Whether and where the real crystal orders would depend on its anisotropy and on quantum fluctuations, which are left out. The Curie–Weiss temperature is +2.6 K for these classical spins.", "Magnons, by UppASD's linear spin-wave theory without anisotropy: their band is 1.1 meV wide, and some spins twist almost freely, at least in one direction, so no stiffness is given for the long waves.", "The remaining notes are on the crystal's structure and ground state.", "The magnetic order is undecided, since the lowest states are too close to rank with confidence.", "The gap depends on the order: in r²SCAN+U and on the same k-points, another state, with opposed spins and no net moment, has a gap that is 0.10 eV wider."]}, "run_times": {"this_property": ["r²SCAN+U single point, 8 runs (28 atoms, spin-polarised): from 4 s to 21 s (both of those: 16 k-points) on 16 vCPUs, summing to 1.9 min.", "r²SCAN+U single point, 2 runs (28 atoms, 18 k-points, spin-polarised): 35 to 41 s each on 4 vCPUs (Intel Xeon).", "UppASD, classical Heisenberg Monte Carlo temperature scan with the model's ground state and spin waves (1 spin and 3 couplings per cell, supercells of some thousands of spins): 21 s on 16 vCPUs (AMD EPYC).", "Together these used 40 vCPU-minutes."]}}